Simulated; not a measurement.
{"formula": "Au2(SeO3)2(SeO4)", "space_group": "Cmc2_1", "property": "Raman spectrum", "method": {"name": "harmonic modes at Γ, from force constants by displacements in r²SCAN+rVV10, and Born charges and Raman tensors by perturbation theory in r²SCAN, with Placzek's formula for a powder's areas at 532 nm and 300 K, off resonance", "program": "The DFT code, with our own scripts for the modes, their symmetries and their areas", "known_error": "In our tests on 40 insulators, half of 110 measured Raman lines were met within 1.4%, and nine in ten within 7%; the line of largest area was the one that is measured strongest in 8 of 10 crystals (whose spectra we took from memory), and no efficiency was set against a measured one."}, "notes": ["Strongest means of largest area. Widths aren't calculated, and a narrow line may stand taller.", "Only a few kinds of bond are examined in naming a mode's motion, so it may also stretch others.", "Polar modes are given at their transverse frequencies, with only the Raman area that is scattered within about 15 cm⁻¹ of those. Their longitudinal and oblique waves scatter at other frequencies, and are left out of the lines, the total and the shares.", "Stability away from Γ wasn't calculated.", "The values leave out spin–orbit coupling.", "The remaining notes are on the crystal's structure and ground state.", "In our tests on compounds of Rh, Ir, Pd, Pt or Au with oxygen or a halogen, the gap in r²SCAN+rVV10 was typically 30 to 50% narrower than HSE06's, which may itself be too wide."], "caution": "Some of these results are doubtful; see the notes after them.", "values": {"lines_allowed_by_symmetry": 87, "strongest_line_cm-1": 528, "strongest_line_percent_of_area": 22, "strongest_line_efficiency_1e-9_per_cm_per_sr": 940, "total_efficiency_1e-9_per_cm_per_sr": 4200, "lines": [{"frequency_cm-1": 27, "symmetry": "A1", "area_percent_of_strongest": null, "kinetic_energy_and_motion": "Au 50%, Se 30%, O 20%"}, {"frequency_cm-1": 47, "symmetry": "A2", "area_percent_of_strongest": null, "kinetic_energy_and_motion": "Au 50%, Se 31%, O 19%"}, {"frequency_cm-1": 53, "symmetry": "B1", "area_percent_of_strongest": 4, "kinetic_energy_and_motion": "Au 54%, O 30%, Se 17%"}, {"frequency_cm-1": 53, "symmetry": "A2", "area_percent_of_strongest": 15, "kinetic_energy_and_motion": "Au 58%, O 21%, Se 21%"}, {"frequency_cm-1": 63, "symmetry": "B1", "area_percent_of_strongest": 1, "kinetic_energy_and_motion": "Au 55%, Se 27%, O 18%"}, {"frequency_cm-1": 65, "symmetry": "B2", "area_percent_of_strongest": 1, "kinetic_energy_and_motion": "O 54%, Se 39%; shifts SeO₄ groups"}, {"frequency_cm-1": 69, "symmetry": "A2", "area_percent_of_strongest": "<1", "kinetic_energy_and_motion": "Au 53%, O 28%, Se 19%"}, {"frequency_cm-1": 71, "symmetry": "A1", "area_percent_of_strongest": 2, "kinetic_energy_and_motion": "O 62%, Se 29%"}, {"frequency_cm-1": 73, "symmetry": "B2", "area_percent_of_strongest": "<1", "kinetic_energy_and_motion": "Au 62%, O 24%"}, {"frequency_cm-1": 96, "symmetry": "B2", "area_percent_of_strongest": 2, "kinetic_energy_and_motion": "Se 46%, O 37%, Au 17%; shifts SeO₄ groups"}, {"frequency_cm-1": 96, "symmetry": "A1", "area_percent_of_strongest": 5, "kinetic_energy_and_motion": "Se 46%, O 36%, Au 18%; shifts SeO₄ groups"}, {"frequency_cm-1": 108, "symmetry": "B1", "area_percent_of_strongest": 2, "kinetic_energy_and_motion": "O 83%"}, {"frequency_cm-1": 109, "symmetry": "A1", "area_percent_of_strongest": 5, "kinetic_energy_and_motion": "Au 48%, O 27%, Se 25%"}, {"frequency_cm-1": 109, "symmetry": "B2", "area_percent_of_strongest": 1, "kinetic_energy_and_motion": "Au 59%, O 21%, Se 20%"}, {"frequency_cm-1": 118, "symmetry": "A2", "area_percent_of_strongest": "<1", "kinetic_energy_and_motion": "O 83%"}, {"frequency_cm-1": 131, "symmetry": "A1", "area_percent_of_strongest": 24, "kinetic_energy_and_motion": "O 66%, Se 23%; turns SeO₃ groups"}, {"frequency_cm-1": 134, "symmetry": "B1", "area_percent_of_strongest": 1, "kinetic_energy_and_motion": "Se 47%, O 42%"}, {"frequency_cm-1": 136, "symmetry": "A2", "area_percent_of_strongest": 2, "kinetic_energy_and_motion": "O 37%, Se 36%, Au 26%"}, {"frequency_cm-1": 140, "symmetry": "B1", "area_percent_of_strongest": "<1", "kinetic_energy_and_motion": "Se 41%, Au 32%, O 27%"}, {"frequency_cm-1": 141, "symmetry": "B2", "area_percent_of_strongest": "<1", "kinetic_energy_and_motion": "O 78%, Se 17%; turns SeO₃ groups"}, {"frequency_cm-1": 146, "symmetry": "A1", "area_percent_of_strongest": 8, "kinetic_energy_and_motion": "Se 44%, Au 34%, O 22%"}, {"frequency_cm-1": 150, "symmetry": "B2", "area_percent_of_strongest": "<1", "kinetic_energy_and_motion": "Se 54%, Au 23%, O 23%; shifts SeO₃ groups"}, {"frequency_cm-1": 162, "symmetry": "A2", "area_percent_of_strongest": "<1", "kinetic_energy_and_motion": "Se 55%, O 38%"}, {"frequency_cm-1": 167, "symmetry": "A2", "area_percent_of_strongest": 2, "kinetic_energy_and_motion": "Se 51%, O 35%"}, {"frequency_cm-1": 169, "symmetry": "B1", "area_percent_of_strongest": 8, "kinetic_energy_and_motion": "Se 56%, O 36%"}, {"frequency_cm-1": 186, "symmetry": "A1", "area_percent_of_strongest": 20, "kinetic_energy_and_motion": "Se 49%, O 46%"}, {"frequency_cm-1": 187, "symmetry": "B2", "area_percent_of_strongest": 3, "kinetic_energy_and_motion": "Se 46%, O 40%; shifts SeO₃ groups"}, {"frequency_cm-1": 189, "symmetry": "A1", "area_percent_of_strongest": 1, "kinetic_energy_and_motion": "O 49%, Se 33%, Au 18%"}, {"frequency_cm-1": 196, "symmetry": "A2", "area_percent_of_strongest": "<1", "kinetic_energy_and_motion": "O 62%, Au 25%"}, {"frequency_cm-1": 197, "symmetry": "B2", "area_percent_of_strongest": 3, "kinetic_energy_and_motion": "O 62%, Se 33%"}, {"frequency_cm-1": 197, "symmetry": "A2", "area_percent_of_strongest": 2, "kinetic_energy_and_motion": "O 79%, Se 15%"}, {"frequency_cm-1": 200, "symmetry": "B1", "area_percent_of_strongest": 1, "kinetic_energy_and_motion": "O 53%, Au 31%, Se 16%"}, {"frequency_cm-1": 202, "symmetry": "A1", "area_percent_of_strongest": 4, "kinetic_energy_and_motion": "O 64%, Se 20%, Au 16%"}, {"frequency_cm-1": 206, "symmetry": "B1", "area_percent_of_strongest": "<1", "kinetic_energy_and_motion": "O 90%"}, {"frequency_cm-1": 208, "symmetry": "B2", "area_percent_of_strongest": "<1", "kinetic_energy_and_motion": "O 59%, Se 24%, Au 17%"}, {"frequency_cm-1": 272, "symmetry": "A2", "area_percent_of_strongest": "<1", "kinetic_energy_and_motion": "O 66%, Se 20%"}, {"frequency_cm-1": 273, "symmetry": "B1", "area_percent_of_strongest": 2, "kinetic_energy_and_motion": "O 81%"}, {"frequency_cm-1": 287, "symmetry": "A1", "area_percent_of_strongest": 5, "kinetic_energy_and_motion": "O 88%; bends SeO₄ groups"}, {"frequency_cm-1": 292, "symmetry": "B2", "area_percent_of_strongest": "<1", "kinetic_energy_and_motion": "O 85%; bends SeO₄ groups"}, {"frequency_cm-1": 296, "symmetry": "A2", "area_percent_of_strongest": "<1", "kinetic_energy_and_motion": "O 73%, Se 25%"}, {"frequency_cm-1": 297, "symmetry": "B1", "area_percent_of_strongest": 4, "kinetic_energy_and_motion": "O 60%, Se 35%"}, {"frequency_cm-1": 314, "symmetry": "A1", "area_percent_of_strongest": 2, "kinetic_energy_and_motion": "O 86%; bends SeO₃ groups"}, {"frequency_cm-1": 315, "symmetry": "B2", "area_percent_of_strongest": "<1", "kinetic_energy_and_motion": "O 85%, Se 15%; bends SeO₃ groups"}, {"frequency_cm-1": 334, "symmetry": "B2", "area_percent_of_strongest": "<1", "kinetic_energy_and_motion": "O 63%, Se 22%, Au 16%"}, {"frequency_cm-1": 339, "symmetry": "A1", "area_percent_of_strongest": 13, "kinetic_energy_and_motion": "O 58%, Se 27%, Au 15%"}, {"frequency_cm-1": 353, "symmetry": "A1", "area_percent_of_strongest": "<1", "kinetic_energy_and_motion": "O 80%, Se 19%; bends SeO₄ groups"}, {"frequency_cm-1": 354, "symmetry": "B2", "area_percent_of_strongest": "<1", "kinetic_energy_and_motion": "O 75%, Se 24%; bends SeO₄ groups"}, {"frequency_cm-1": 371, "symmetry": "A2", "area_percent_of_strongest": "<1", "kinetic_energy_and_motion": "O 69%, Se 29%; bends SeO₄ groups"}, {"frequency_cm-1": 374, "symmetry": "B1", "area_percent_of_strongest": "<1", "kinetic_energy_and_motion": "O 79%, Se 18%; bends SeO₃ groups"}, {"frequency_cm-1": 382, "symmetry": "A2", "area_percent_of_strongest": "<1", "kinetic_energy_and_motion": "O 87%; bends SeO₃ groups"}, {"frequency_cm-1": 382, "symmetry": "B1", "area_percent_of_strongest": "<1", "kinetic_energy_and_motion": "O 77%, Se 22%; bends SeO₄ groups"}, {"frequency_cm-1": 458, "symmetry": "B1", "area_percent_of_strongest": "<1", "kinetic_energy_and_motion": "O 77%"}, {"frequency_cm-1": 459, "symmetry": "A1", "area_percent_of_strongest": 3, "kinetic_energy_and_motion": "O 77%"}, {"frequency_cm-1": 460, "symmetry": "B2", "area_percent_of_strongest": "<1", "kinetic_energy_and_motion": "O 77%, Au 15%"}, {"frequency_cm-1": 460, "symmetry": "A2", "area_percent_of_strongest": "<1", "kinetic_energy_and_motion": "O 77%, Au 15%"}, {"frequency_cm-1": 510, "symmetry": "B1", "area_percent_of_strongest": 1, "kinetic_energy_and_motion": "O 97%; stretches Au–O"}, {"frequency_cm-1": 512, "symmetry": "A2", "area_percent_of_strongest": "<1", "kinetic_energy_and_motion": "O 97%"}, {"frequency_cm-1": 527, "symmetry": "B2", "area_percent_of_strongest": "<1", "kinetic_energy_and_motion": "O 98%; bends SeO₃ groups"}, {"frequency_cm-1": 528, "symmetry": "A1", "area_percent_of_strongest": 100, "kinetic_energy_and_motion": "O 98%"}, {"frequency_cm-1": 545, "symmetry": "B1", "area_percent_of_strongest": 26, "kinetic_energy_and_motion": "O 87%; stretches Au–O"}, {"frequency_cm-1": 546, "symmetry": "A2", "area_percent_of_strongest": "<1", "kinetic_energy_and_motion": "O 88%; stretches Au–O"}, {"frequency_cm-1": 548, "symmetry": "A1", "area_percent_of_strongest": 80, "kinetic_energy_and_motion": "O 83%, Se 16%; bends SeO₃ groups"}, {"frequency_cm-1": 560, "symmetry": "B1", "area_percent_of_strongest": "<1", "kinetic_energy_and_motion": "O 86%; bends SeO₃ groups"}, {"frequency_cm-1": 563, "symmetry": "B2", "area_percent_of_strongest": "<1", "kinetic_energy_and_motion": "O 85%"}, {"frequency_cm-1": 570, "symmetry": "A2", "area_percent_of_strongest": "<1", "kinetic_energy_and_motion": "O 85%; bends SeO₃ groups"}, {"frequency_cm-1": 588, "symmetry": "A1", "area_percent_of_strongest": 19, "kinetic_energy_and_motion": "O 86%; stretches Au–O"}, {"frequency_cm-1": 601, "symmetry": "B2", "area_percent_of_strongest": 2, "kinetic_energy_and_motion": "O 87%"}, {"frequency_cm-1": 651, "symmetry": "A1", "area_percent_of_strongest": 6, "kinetic_energy_and_motion": "O 89%; stretches Se–O antisymmetrically"}, {"frequency_cm-1": 654, "symmetry": "B2", "area_percent_of_strongest": "<1", "kinetic_energy_and_motion": "O 89%; stretches Se–O antisymmetrically"}, {"frequency_cm-1": 659, "symmetry": "B1", "area_percent_of_strongest": "<1", "kinetic_energy_and_motion": "O 89%; stretches Se–O antisymmetrically"}, {"frequency_cm-1": 663, "symmetry": "A2", "area_percent_of_strongest": 2, "kinetic_energy_and_motion": "O 89%; stretches Se–O antisymmetrically"}, {"frequency_cm-1": 663, "symmetry": "B1", "area_percent_of_strongest": "<1", "kinetic_energy_and_motion": "O 89%; stretches Se–O antisymmetrically"}, {"frequency_cm-1": 673, "symmetry": "A2", "area_percent_of_strongest": 1, "kinetic_energy_and_motion": "O 89%; stretches Se–O antisymmetrically"}, {"frequency_cm-1": 679, "symmetry": "A1", "area_percent_of_strongest": 2, "kinetic_energy_and_motion": "O 88%; stretches Se–O antisymmetrically"}, {"frequency_cm-1": 684, "symmetry": "B2", "area_percent_of_strongest": "<1", "kinetic_energy_and_motion": "O 88%; stretches Se–O"}, {"frequency_cm-1": 723, "symmetry": "A2", "area_percent_of_strongest": "<1", "kinetic_energy_and_motion": "O 87%; stretches Se–O antisymmetrically"}, {"frequency_cm-1": 740, "symmetry": "B2", "area_percent_of_strongest": "<1", "kinetic_energy_and_motion": "O 92%; stretches Se–O"}, {"frequency_cm-1": 749, "symmetry": "A1", "area_percent_of_strongest": 6, "kinetic_energy_and_motion": "O 93%; stretches Se–O"}, {"frequency_cm-1": 754, "symmetry": "B1", "area_percent_of_strongest": 7, "kinetic_energy_and_motion": "O 86%; stretches Se–O antisymmetrically"}, {"frequency_cm-1": 846, "symmetry": "A1", "area_percent_of_strongest": 15, "kinetic_energy_and_motion": "O 94%; stretches Se–O"}, {"frequency_cm-1": 850, "symmetry": "B1", "area_percent_of_strongest": 1, "kinetic_energy_and_motion": "O 93%; stretches Se–O"}, {"frequency_cm-1": 853, "symmetry": "B2", "area_percent_of_strongest": 1, "kinetic_energy_and_motion": "O 93%; stretches Se–O"}, {"frequency_cm-1": 854, "symmetry": "A2", "area_percent_of_strongest": "<1", "kinetic_energy_and_motion": "O 93%; stretches Se–O"}, {"frequency_cm-1": 900, "symmetry": "A1", "area_percent_of_strongest": 24, "kinetic_energy_and_motion": "O 89%; stretches Se–O"}, {"frequency_cm-1": 903, "symmetry": "B2", "area_percent_of_strongest": "<1", "kinetic_energy_and_motion": "O 90%; stretches Se–O"}, {"frequency_cm-1": 953, "symmetry": "A1", "area_percent_of_strongest": 1, "kinetic_energy_and_motion": "O 77%, Se 23%; stretches Se–O antisymmetrically"}, {"frequency_cm-1": 968, "symmetry": "B2", "area_percent_of_strongest": 2, "kinetic_energy_and_motion": "O 76%, Se 24%; stretches Se–O antisymmetrically"}], "optical_modes_by_where_symmetry_allows_them": {"Raman": "21A2", "Raman and infrared": "23A1 + 20B1 + 23B2"}, "mean_electronic_permittivity": 4.35}, "structure": {"cell": {"a": 16.738, "b": 6.293, "c": 8.269}, "sites": [["Au", "8b", 0.1597, 0.0324, 0], ["Se", "4a", 0, 0.1351, 0.6558], ["Se", "8b", 0.1605, 0.4587, 0.3785], ["O", "4a", 0, 0.2349, 0.476], ["O", "4a", 0, 0.2897, 0.8111], ["O", "8b", 0.0793, 0.0362, 0.1783], ["O", "8b", 0.1533, 0.3461, 0.0219], ["O", "8b", 0.1698, 0.2776, 0.535], ["O", "8b", 0.2402, 0.0287, 0.8212]], "relaxed_in": "r²SCAN+rVV10", "starting_structure": "a measured one from the Crystallography Open Database"}, "ground_state": {"method": "r²SCAN+rVV10", "program": "dft", "energy_above_hull_meV_per_atom": 8, "magnetic_order": "none"}, "notes_on_the_results": {"notes": ["Its lines under 50 cm⁻¹ aren't counted among the strongest, in the shares or in the efficiencies. They lie close to the laser's own line, and their areas go nearly as the inverse square of an unsure frequency. As calculated, and in percent of the strongest line above 50 cm⁻¹, those areas are 1 at 27 and 7 at 47 cm⁻¹.", "The line at 548 cm⁻¹ is 80% as strong as the strongest, so the calculation's error could make them change places.", "In the vibration at 528 cm⁻¹, with the largest move of an atom taken as 0.1 Å, the first-order changes of length include 0.00 to +0.02 Å for Se–O (1.61 to 1.73 Å long, and changing most at 1.73) and +0.02 to +0.08 Å for Au–O (1.98 to 2.00 Å long).", "For the three strongest lines above 50 cm⁻¹, the sites with at least 15% of the kinetic energy are: O6 (64%) in the A1 line at 528 cm⁻¹; O5 (46%) and O4 (17%) in the A1 line at 548 cm⁻¹; O5 (27%), O3 (24%), O4 (20%) and O6 (16%) in the B1 line at 545 cm⁻¹. An element's sites are numbered in the structure's order.", "With a least direct gap of only 1.52 eV in r²SCAN+rVV10, the Raman strengths are rough, and in our test a gap of 1.2 eV gave ZnO the wrong strongest line. They grow fast as a gap narrows, so any error in the gap shows in them, and a laser of 2.33 eV that is near the real gap, or above it, gives other strengths, by resonance."]}, "run_times": {"this_property": ["r²SCAN+rVV10 finite-difference Γ-point phonons with their ground state (30 atoms, 48 k-points): 5.9 min on 16 vCPUs (AMD EPYC).", "r²SCAN DFPT permittivity and Born charges with their ground state (30 atoms, 48 k-points, further k-points of its own for the field's response): 4.3 min on 16 vCPUs (AMD EPYC).", "r²SCAN DFPT Raman tensors and χ⁽²⁾ with their ground state (30 atoms, 48 k-points, 180-point k-mesh for the density and further k-points of its own for the field's response): 23 min on 16 vCPUs (Intel Xeon).", "Together these used 8.8 vCPU-hours."]}}